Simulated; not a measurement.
{"formula": "Mg3Zr13", "space_group": "Amm2", "property": "orbital make-up of the electronic states", "method": {"name": "r²SCAN, with Löwdin's projections of the states", "program": "our DFT code", "known_error": "In our tests on 61 crystals, our DFT code and VASP agreed within 0.05 eV on a centre and 1 point on a share nine times in ten, but another choice of orbitals often changes a share by 10 to 60% of itself, and typically moves a centre by 0.1 eV, or by 0.3 for an early metal's d and 0.7 for a metal's p."}, "notes": ["Our DFT code projects the states on free atoms' orbitals, made orthogonal by Löwdin's method, and our own script averages over energy, so counts and shares are approximate.", "A shell's centre is the mean energy of the middle 80% of its filled states, over all its element's atoms, and its marks are the means around their 10% and 90% points. Its count includes its share of the bonds, so a formally empty shell has one too.", "Energies are from the Fermi level, and states are counted down to −17 eV. A shell may have gaps between its marks, so its centre is a mean and needn't be a level. Weight in a distant band can pull a mark far out, and the centre too.", "Densities of states are of both spins, and are converged to about 5%, except beside narrow peaks and in dips. Those at the Fermi level are averaged over about 0.1 eV, so beside a steep edge they take in its tail.", "The rest of the states lies in shells that aren't named, such as most elements' outer s, or in no orbital, as between the atoms. Most metals' empty p shells aren't projected on, so their neighbours' counts and shares take in part of that weight."], "values": {"filled_shells": {"Zr 4d": {"electrons_per_atom": 3.2, "centre_eV": -1.36, "lower_mark_eV": -2.7, "upper_mark_eV": -0.3}}, "states_at_the_fermi_level_per_eV_per_atom": 0.86, "mean_states_per_eV_per_atom_in_ranges_from_the_fermi_level": {"−1.5 to 0 eV": 1.12, "−0.3 to 0 eV": 0.99, "0 to 0.3 eV": 0.87, "0 to 1.5 eV": 1.2}, "shares_at_the_fermi_level_percent": {"Zr 4d": 84, "the rest": 16}, "states_at_the_fermi_level_per_eV_per_atom_of_its_element": {"Zr 4d": 0.89}}, "structure": {"cell": {"a": 6.359, "b": 10.369, "c": 11.238}, "sites": [["Mg", "2a", 0, 0, 0], ["Mg", "4c", 0.2451, 0, 0.2319], ["Zr", "2a", 0, 0, 0.4854], ["Zr", "2b", 0.5, 0, 0.4886], ["Zr", "2b", 0.5, 0, 0.9835], ["Zr", "4c", 0.2561, 0, 0.7406], ["Zr", "4d", 0, 0.2387, 0.8382], ["Zr", "4e", 0.5, 0.2461, 0.3269], ["Zr", "8f", 0.2504, 0.2437, 0.5737]], "relaxed_in": "r²SCAN", "starting_structure": "a calculated one from the Alexandria database"}, "ground_state": {"method": "r²SCAN", "program": "our DFT code", "energy_above_hull_meV_per_atom": 53, "magnetic_order": "none"}, "notes_on_the_results": {"notes": ["Within 1.5 eV of the Fermi level the density of states, per eV and atom and averaged over about 0.1 eV, is highest (1.60) at +1.35 eV. Within 1.5 eV of the Fermi level it is lowest (0.81) at +0.10 eV."]}, "run_times": {"this_property": ["Our DFT code, r²SCAN single point with density of states (16 atoms, 150 k-points, 891-point k-mesh for the density of states): 3.0 min on 16 vCPUs (Intel Xeon)."]}}